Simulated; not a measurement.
{"formula": "Sr2La2CoW2O12", "space_group": "R-3m", "property": "infrared spectrum", "method": {"name": "r²SCAN+U (U = 2.3 eV on Co and 3 eV on W), from the harmonic vibrations at Γ and the Born charges, with those charges from Berry phases, and with the electronic permittivity in PBEsol+U (U = 3.32 eV on Co and 6.2 eV on W)", "program": "dft", "known_error": "In our tests of r²SCAN on 200 measured infrared and Raman lines of 41 crystals, half of the frequencies were within 1.6% and nine in ten within 7%, soft ones worst, but no intensity was compared with a measurement; none of those tests was on a magnet."}, "notes": ["By symmetry, the optical modes are 7A1g + 9Eg, seen in Raman spectra alone; 7A2u + 9Eu, seen in infrared spectra alone; and 2A1u + 2A2g, seen in neither.", "Only a few kinds of bond are examined in naming a mode's motion, so it may also stretch others.", "The lines are at their harmonic, transverse frequencies, and a negative one is imaginary. Stability away from Γ wasn't calculated. Intensities are areas, averaged over directions and for a mole of the formula as it's written. A relative one has the largest as 100, and is null where symmetry forbids the line. Brackets give the direction of the field that is absorbed. Only the main shares of the kinetic energy are given.", "The values leave out spin–orbit coupling.", "The remaining notes are on the crystal's structure and ground state.", "In our tests on oxides, the gap in r²SCAN with a U missed measured ones by 0.5 eV on average, and was about as often too wide as too narrow.", "r²SCAN+U can choose the wrong magnetic order, or give one to a crystal that really has none."], "caution": "Some of these results are doubtful; see the notes after them.", "structure": {"cell": {"a": 5.587, "c": 26.792}, "sites": [["Sr", "6c", 0, 0, 0.1356], ["La", "6c", 0, 0, 0.2923], ["Co", "3a", 0, 0, 0], ["W", "6c", 0, 0, 0.4222], ["O", "18h", 0.1558, 0.8442, 0.6261], ["O", "18h", 0.165, 0.835, 0.212]], "relaxed_in": "r²SCAN+U (U = 2.3 eV on Co and 3 eV on W)", "starting_structure": "a calculated one from the Open Quantum Materials Database"}, "values": {"infrared_active_lines": 16, "strongest_line_cm-1": null, "as_calculated_for_the_unstable_structure": {"strongest_line_cm-1": 277, "its_intensity_km_per_mol": 3542, "total_intensity_km_per_mol": 18528, "highest_polar_longitudinal_frequency_cm-1": 869, "lines": [{"frequency_cm-1": -190, "symmetry": "A2g", "relative_intensity": null, "raman_active": false, "kinetic_energy": "O 100%"}, {"frequency_cm-1": -123, "symmetry": "Eg", "relative_intensity": null, "raman_active": true, "kinetic_energy": "O 91%"}, {"frequency_cm-1": -48, "symmetry": "A1u", "relative_intensity": null, "raman_active": false, "kinetic_energy": "O 100%"}, {"frequency_cm-1": 57, "symmetry": "Eu (⊥ c)", "relative_intensity": 47, "raman_active": false, "kinetic_energy": "La 51%, O 39%"}, {"frequency_cm-1": 71, "symmetry": "Eg", "relative_intensity": null, "raman_active": true, "kinetic_energy": "La 82%"}, {"frequency_cm-1": 87, "symmetry": "Eu (⊥ c)", "relative_intensity": 3, "raman_active": false, "kinetic_energy": "Sr 41%, O 38%, La 17%"}, {"frequency_cm-1": 98, "symmetry": "A1g", "relative_intensity": null, "raman_active": true, "kinetic_energy": "La 79%, W 16%"}, {"frequency_cm-1": 104, "symmetry": "Eu (⊥ c)", "relative_intensity": 39, "raman_active": false, "kinetic_energy": "O 51%, Sr 39%"}, {"frequency_cm-1": 111, "symmetry": "A2u (∥ c)", "relative_intensity": 24, "raman_active": false, "kinetic_energy": "Sr 53%, W 18%, O 15%"}, {"frequency_cm-1": 113, "symmetry": "A1g", "relative_intensity": null, "raman_active": true, "kinetic_energy": "Sr 81%"}, {"frequency_cm-1": 122, "symmetry": "Eg", "relative_intensity": null, "raman_active": true, "kinetic_energy": "W 42%, O 40%, Sr 15%"}, {"frequency_cm-1": 127, "symmetry": "Eg", "relative_intensity": null, "raman_active": true, "kinetic_energy": "Sr 80%"}, {"frequency_cm-1": 133, "symmetry": "A2g", "relative_intensity": null, "raman_active": false, "kinetic_energy": "O 100%"}, {"frequency_cm-1": 144, "symmetry": "A2u (∥ c)", "relative_intensity": 0, "raman_active": false, "kinetic_energy": "La 59%, Sr 26%"}, {"frequency_cm-1": 170, "symmetry": "A1g", "relative_intensity": null, "raman_active": true, "kinetic_energy": "W 64%"}, {"frequency_cm-1": 200, "symmetry": "A1u", "relative_intensity": null, "raman_active": false, "kinetic_energy": "O 100%"}, {"frequency_cm-1": 236, "symmetry": "A2u (∥ c)", "relative_intensity": 2, "raman_active": false, "kinetic_energy": "Co 79%"}, {"frequency_cm-1": 238, "symmetry": "Eg", "relative_intensity": null, "raman_active": true, "kinetic_energy": "O 96%"}, {"frequency_cm-1": 244, "symmetry": "Eu (⊥ c)", "relative_intensity": 6, "raman_active": false, "kinetic_energy": "O 96%"}, {"frequency_cm-1": 265, "symmetry": "Eu (⊥ c)", "relative_intensity": 26, "raman_active": false, "kinetic_energy": "Co 48%, W 30%, O 21%"}, {"frequency_cm-1": 277, "symmetry": "Eu (⊥ c)", "relative_intensity": 100, "raman_active": false, "kinetic_energy": "O 47%, Co 37%"}, {"frequency_cm-1": 287, "symmetry": "A2u (∥ c)", "relative_intensity": 60, "raman_active": false, "kinetic_energy": "O 69%, W 31%"}, {"frequency_cm-1": 299, "symmetry": "Eg", "relative_intensity": null, "raman_active": true, "kinetic_energy": "O 71%, W 24%"}, {"frequency_cm-1": 413, "symmetry": "Eu (⊥ c)", "relative_intensity": 0, "raman_active": false, "kinetic_energy": "O 99%"}, {"frequency_cm-1": 423, "symmetry": "Eg", "relative_intensity": null, "raman_active": true, "kinetic_energy": "O 99%"}, {"frequency_cm-1": 434, "symmetry": "A1g", "relative_intensity": null, "raman_active": true, "kinetic_energy": "O 90%"}, {"frequency_cm-1": 438, "symmetry": "A1g", "relative_intensity": null, "raman_active": true, "kinetic_energy": "O 99%"}, {"frequency_cm-1": 461, "symmetry": "A2u (∥ c)", "relative_intensity": 1, "raman_active": false, "kinetic_energy": "O 96%"}, {"frequency_cm-1": 551, "symmetry": "Eg", "relative_intensity": null, "raman_active": true, "kinetic_energy": "O 100%", "motion": "stretches W–O"}, {"frequency_cm-1": 629, "symmetry": "Eu (⊥ c)", "relative_intensity": 72, "raman_active": false, "kinetic_energy": "O 98%", "motion": "stretches W–O"}, {"frequency_cm-1": 653, "symmetry": "A2u (∥ c)", "relative_intensity": 58, "raman_active": false, "kinetic_energy": "O 95%", "motion": "stretches W–O"}, {"frequency_cm-1": 684, "symmetry": "Eg", "relative_intensity": null, "raman_active": true, "kinetic_energy": "O 95%", "motion": "stretches W–O"}, {"frequency_cm-1": 695, "symmetry": "Eu (⊥ c)", "relative_intensity": 79, "raman_active": false, "kinetic_energy": "O 94%", "motion": "stretches W–O"}, {"frequency_cm-1": 771, "symmetry": "A1g", "relative_intensity": null, "raman_active": true, "kinetic_energy": "O 94%", "motion": "stretches W–O"}, {"frequency_cm-1": 861, "symmetry": "A2u (∥ c)", "relative_intensity": 5, "raman_active": false, "kinetic_energy": "O 99%", "motion": "stretches W–O"}, {"frequency_cm-1": 869, "symmetry": "A1g", "relative_intensity": null, "raman_active": true, "kinetic_energy": "O 99%", "motion": "stretches W–O"}]}}, "ground_state": {"method": "r²SCAN+U", "program": "dft", "energy_above_hull_meV_per_atom": 37, "magnetic_order": "ferromagnetic", "kind_of_order_is_decided_in_this_method": false}, "notes_on_the_results": {"notes": ["HSE06 gave no electronic permittivity. In HSE06 this magnet came out with no gap, or almost none. Its states weren't searched in that functional, so that needn't be the lowest. So PBEsol stood in for HSE06, with a U of 3.32 eV on Co and 6.2 eV on W. In our tests PBEsol+U's value was 8 to 34% above HSE06's in seven magnets, and 81% in one with a narrow gap, so it doesn't compare well with another crystal's in HSE06.", "No line or strength counts as a value, since the structure is unstable.", "The Born charges, as means over directions and each element's atoms, are 2.97 for Sr, 4.18 for La, 2.25 for Co, 6.67 for W and −2.49 for O. A line's dipole needn't follow from the mean Born charges, since their principal values run from 1.72 to 2.52 for Co and from −3.90 to −1.54 for O.", "An imaginary frequency means that in r²SCAN+U the crystal would distort along that vibration. Moving the atoms along the vibration at 190i cm⁻¹ would lower the space group to R-3.", "The remaining notes are on the crystal's structure and ground state.", "The magnetic order is undecided, since the lowest states are too close to rank with confidence."]}, "run_times": {"this_property": ["r²SCAN+U finite-difference Γ-point phonons with their ground state (19 atoms, 64 k-points, spin-polarised): 10 min on 16 vCPUs (AMD EPYC).", "r²SCAN+U single point with Berry-phase polarisation, 16 runs (19 atoms, 6×6×6 k-mesh, spin-polarised): 55 s to 5.8 min each on 16 vCPUs (AMD EPYC), summing to 42 min.", "HSE06 single point (19 atoms, 25 k-points, spin-polarised): 3.0 min on 16 vCPUs (AMD EPYC).", "PBEsol+U single point, 5 runs (19 atoms, spin-polarised): from 5 s (25 k-points, light settings) to 22 s (196 k-points) on 4 vCPUs (AMD EPYC), summing to 50 s.", "PBEsol+U search for the lowest filling of the orbitals, 2 runs (19 atoms, 16 k-points, spin-polarised, light settings): 5 to 24 s each on 4 vCPUs (AMD EPYC).", "PBEsol+U single point with band energies, 2 runs (19 atoms, 196 k-points, spin-polarised): 14 s (bands at 37 k-points) and 14 s (bands at 13 k-points) on 16 vCPUs (AMD EPYC).", "PBEsol+U DFPT permittivity and Born charges with their ground state (19 atoms, 64 k-points, 128-point k-mesh for the field's response in a reduced basis, spin-polarised): 3.8 min on 16 vCPUs (AMD EPYC).", "Together these used 16 vCPU-hours."]}}